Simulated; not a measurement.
{"formula": "WO3", "space_group": "Pm-3m", "property": "quasiparticle band gap", "method": {"name": "G₀W₀ from r²SCAN, without phonons or spin–orbit coupling, but for the values that name the coupling", "program": "dft", "known_error": "In our tests on 47 oxides of early transition metals, G₀W₀ from r²SCAN was nearly always too wide: by 0.3 eV on average against ten band gaps, and by 1.2 against 37 edges of absorption. With Ti, V or Cr that is probably partly because our basis is incomplete."}, "notes": ["For the gap with spin–orbit coupling, each band edge is moved as the coupling moves it in r²SCAN.", "The DFT code gives the quasiparticle levels, and our own scripts extrapolate them in plane waves and k-points and interpolate them onto a denser mesh of k-points."], "caution": "The crystal's structure or ground state is in some doubt; see the notes after the results.", "values": {"band_gap_eV": 1.52, "gap_type": "indirect", "valence_top_at": "R", "conduction_bottom_at": "Γ", "least_direct_gap_eV": 2.66, "least_direct_gap_at": "Γ", "numerical_error_eV": 0.07, "quasiparticle_weight_at_valence_top": 0.7, "quasiparticle_weight_at_conduction_bottom": 0.78, "gap_between_the_same_states_in_r²SCAN_eV": 0.94, "gap_between_the_same_states_with_bare_exchange_eV": 10.0, "band_gap_with_spin_orbit_eV": 1.33, "least_direct_gap_with_spin_orbit_eV": 2.4}, "measured": ["Measured on WO3 (P21/c): band gap 2.75 eV (crystalline).", "Measured on WO3 (P21/c): band gap 2.7 eV (indirect).", "Measured on WO3 (phase not stated): band gap 2.6 eV (direct).", "Measured on WO3 (P21/c): smallest direct gap 3.5 eV (direct optical gap, photoelectrochemical)."], "structure": {"cell": {"a": 3.796}, "sites": [["W", "1a", 0, 0, 0], ["O", "3d", 0.5, 0, 0]], "relaxed_in": "r²SCAN", "starting_structure": "a calculated one from the Materials Project"}, "ground_state": {"method": "r²SCAN", "program": "dft", "energy_above_hull_meV_per_atom": 45, "band_gap_eV": 0.94, "band_gap_with_spin_orbit_eV": 0.75, "magnetic_order": "none"}, "notes_on_the_results": {"notes": ["On 256 k-points, with the screening and the empty bands cut off at 100 eV, G₀W₀'s gap is an unconverged 1.24 eV. Extrapolating the mesh, from 128 and 256 points, changes that by +0.05 eV. Extrapolating the basis, by runs with harder PAW files and cutoffs of up to 600 eV on a coarser mesh, changes it by +0.23 eV. The numerical error is about ±0.07 eV, mostly from the basis.", "The remaining notes are on the crystal's structure and ground state.", "The crystal lies 45 meV per atom above another structure of this formula, a measured one (COD 2106293) in space group P-1."]}, "run_times": {"this_property": ["G₀W₀@r²SCAN quasiparticle energies with their ground state, 6 runs (4 atoms): from 6 s (2×2×2 k-mesh, 140 bands, 100 eV screening cutoff) to 74 s (2×2×2 k-mesh, 1,849 bands, 600 eV screening cutoff) on 4 vCPUs (AMD EPYC), summing to 2.5 min.", "r²SCAN+SOC single point with band energies (4 atoms, 256 k-points, with a search for the band edges over many further k-points): 8 s on 4 vCPUs (AMD EPYC).", "Together these used 10 vCPU-minutes."]}}